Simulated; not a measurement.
{"formula": "Cs2CeAcS4", "space_group": "P2/m", "property": "magnetic ground state among collinear orders", "method": {"name": "r²SCAN+rVV10", "program": "dft", "known_error": "On compounds of Ce, Yb and the actinides in our tests, it told rightly whether a magnet has a net moment or is an antiferromagnet in 29 of 41, and gave moments to 30 of 43 that have no magnetic order."}, "notes": ["The moments are spins alone, and a site's is that within a sphere whose radius is about 0.4 of its atom's shortest bond.", "The values with spin–orbit coupling rest on a further run, with no atom moved and the spins started along c. All the others leave it out. A small change in Ce's spin doesn't show that the coupling matters little.", "r²SCAN leaves the 4f electron of trivalent Ce at the Fermi level, which can make an insulator a metal. A partly filled 4f shell has several states in r²SCAN, and a calculation can end in one that is up to 0.1 eV per atom above the lowest.", "The moment on Ce is the spin alone, without the orbital moment, which opposes the spin and is usually larger."], "caution": "Some of these results are doubtful; see the notes after them.", "values": {"magnetic_order": "ferromagnetic", "kind_of_order_is_decided_in_this_method": false, "net_moment_μB_per_formula_unit": 1.0, "magnetisation_T": 0.044, "site_moments_μB": {"Ce": 1.0}, "with_spin_orbit": {"sizes_of_spin_moments_μB": {"Ce": 0.99}, "net_spin_moment_μB_per_formula_unit": 0.99}, "without_it_on_the_same_k_points": {"sizes_of_spin_moments_μB": {"Ce": 1.0}, "net_spin_moment_μB_per_formula_unit": 1.0}, "list_of_orders": [{"order": "spins opposed in all of the Ce–Ce pairs at 4.36 Å, none at 7.55 Å and all at 8.43 Å", "energy_meV_per_magnetic_atom": -0.3}, {"order": "spins opposed in all of the Ce–Ce pairs at 4.36 Å, none at 7.55 Å and none at 8.43 Å", "energy_meV_per_magnetic_atom": -0.3}, {"order": "spins opposed in all of the Ce–Ce pairs at 4.36 Å, all at 7.55 Å and none at 8.43 Å", "energy_meV_per_magnetic_atom": -0.2}, {"order": "spins opposed in all of the Ce–Ce pairs at 4.36 Å, all at 7.55 Å and all at 8.43 Å", "energy_meV_per_magnetic_atom": -0.1}, {"order": "parallel spins", "energy_meV_per_magnetic_atom": 0}]}, "structure": {"cell": {"a": 7.548, "b": 4.357, "c": 8.426, "beta": 107.37}, "sites": [["Cs", "1a", 0, 0, 0], ["Cs", "1e", 0.5, 0.5, 0], ["Ce", "1f", 0, 0.5, 0.5], ["Ac", "1g", 0.5, 0, 0.5], ["S", "2m", 0.2208, 0, 0.6889], ["S", "2n", 0.2594, 0.5, 0.3069]], "relaxed_in": "r²SCAN+rVV10", "starting_structure": "a calculated one from the Alexandria database"}, "ground_state": {"method": "r²SCAN+rVV10", "program": "dft", "energy_above_hull_meV_per_atom": 8}, "notes_on_the_results": {"notes": ["By their coarse meshes of k-points, the list's energies can be several meV off.", "The lowest orders that were compared lie within 1 meV per magnetic atom of each other, so in this method the crystal would order only below about 10 K, if at all, unless other pairs of spins couple more strongly.", "The magnetic order is undecided, since the lowest states are too close to rank with confidence. One of them has opposed spins and no net moment, and the values are for another.", "No state is clearly lower than this one, of those found from nine collinear starts. The list's distances and energies, per Ce, are from rougher runs with fewer k-points, on the structure relaxed from parallel spins. With the full k-points, and relaxed only where that promised a gain, the best other state lies 0.2 meV per Ce lower. That is so slight that parallel spins are shown by convention. The gap depends on the order: in r²SCAN+rVV10 and on the same k-points, another state, with opposed spins and no net moment, has a gap that is 0.06 eV wider. The list leaves out further states, from 0.0 up.", "Beside the open 4f shell of trivalent Ce, the gap in r²SCAN+rVV10 usually opens at the 4f levels, and one of this size was typically a third of HSE06's in our tests."]}}